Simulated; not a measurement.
{"formula": "RbF", "space_group": "Fm-3m", "property": "relaxed structure and formation energy", "method": {"name": "r²SCAN", "program": "our DFT code", "known_error": "On oxides and halides in our tests, it missed measured formation enthalpies by 0.07 eV per atom and volumes by 1% on average. Its competing phases and elements may have used any of our builds. Put on one zero, their energies agreed within 0.13 meV per atom in nine of ten, but about one magnetic run in fifty ended in another state."}, "notes": ["A learned potential took the relaxation's first steps, and DFT finished it. No distortion of lower symmetry was looked for, except any that an order of spins or orbitals brings, so the crystal may be unstable against one.", "The hull is built from a list of measured and predicted phases of these elements, in the same method. Most of those were relaxed by a learned potential and then loosely by DFT, which in a few left the potential's cell as it was.", "The formation energy is relative to bcc Rb and F₂ molecules.", "The gap of a halide in r²SCAN is typically 25 to 35% too narrow, by our tests."], "values": {"formation_energy_eV_per_atom": -2.87, "energy_above_hull_meV_per_atom": 0, "cohesive_energy_eV_per_atom": 3.68, "band_gap_eV": 6.37, "gap_is_direct": false, "least_direct_gap_eV": 6.48, "density_g_per_cm3": 3.88, "volume_Å3_per_atom": 22.37, "magnetic_order": "none", "dimensions_of_bonding": 3, "is_polar": false, "nearest_neighbours_Å": {"Rb–F": 2.82}, "neighbours": {"Rb": "6 F at 2.82 Å [RbF₆ octahedron]", "F": "6 Rb at 2.82 Å"}, "shortest_distances_of_other_pairs_Å": {"Rb–Rb": 3.98}, "lowest_mixture_of_other_formulas": [{"formula": "Rb5F6", "space_group": "C2/m", "share_of_atoms": 0.917, "formation_energy_eV_per_atom": -2.556, "structure_is_from": "Alexandria"}, {"formula": "Rb", "share_of_atoms": 0.083}], "energy_above_that_mixture_meV_per_atom": -527}, "measured": ["Measured at an unlisted temperature: a = 5.640 Å (Wyckoff, Crystal Structures, volume 1, 1963; COD 9008708). The relaxed volume is 0.3% smaller.", "The measured enthalpy of formation is −2.89 eV per atom, at 298 K, taken here to be of the form with space group Fm-3m (quoted by Stevanović et al., Physical Review B, 2012).", "The measured band gap is 10.3 eV, at an unstated temperature, taken here to be of the form with space group Fm-3m (quoted by Aguado et al., arXiv:cond-mat/9809176, 1998).", "The measured optical gap is 9.5 eV, at an unstated temperature, from the lowest absorption peak, taken here to be of the form with space group Fm-3m (quoted by Onishi and Fu, arXiv:2406.06783, 2024).", "The measured bulk modulus is 28 GPa, at room temperature, from the elastic constants, on a single crystal (assessed by Jones, thesis, 1976).", "The measured isotropic shear modulus is 12.7 GPa, at room temperature, from the elastic constants, on a single crystal (assessed by Jones, thesis, 1976).", "The measured melting point is 1066 K (assessed by Sangster and Pelton, Journal of Physical and Chemical Reference Data, 1987).", "The measured Grüneisen parameter is 1.41, at 298 K (quoted by Belomestnykh et al., 2004).", "The measured highest infrared-active phonon that isn't an LO mode is 156 cm⁻¹, by far-infrared transmission, on a film (Fuller, thesis, 1965).", "The measured static permittivity is 6.48 (quoted by Li, Journal of Physical and Chemical Reference Data, 1976).", "The measured electronic permittivity is 1.93 (quoted by Li, Journal of Physical and Chemical Reference Data, 1976).", "The measured refractive index is 1.398, for light of 589 nm, by the immersion method (quoted by Li, Journal of Physical and Chemical Reference Data, 1976).", "The measured isotropic chemical shift of its F atoms is −90.9 ppm, relative to CFCl₃, by magic-angle-spinning NMR (Sadoc et al., arXiv:1105.1645, 2011).", "The measured heat of fusion is 12.93 kJ per mole of atoms, by drop calorimetry (Macleod, Journal of the Chemical Society, Faraday Transactions 1, 1973).", "A measured enthalpy of formation is usually for about 298 K, and from the elements in their standard states. It includes zero-point motion and the heat that the compound and its elements take up from 0 K, which a calculated formation energy leaves out.", "A measured gap includes the effects of vibrations and of spin–orbit coupling, which usually narrow it, and an optical one is lower again by the exciton's binding. Where the gap is indirect, a value that isn't said to be direct or indirect may be the lowest direct gap.", "Measured: band gap 10.3 eV (rock salt, mostly low-temperature values).", "Measured: band gap 10.3 eV (NaCl structure).", "Measured: band gap 10.0 eV (cubic NaCl).", "Measured: band gap 10.5 eV (rocksalt, 80 K, direct, Γ15(3/2)-Γ1 interband threshold, optical absorption).", "Measured: cohesive energy 3.7 eV per atom (from formation heats).", "Measured: cohesive energy 717 kJ/mol (heats of formation).", "Measured: cohesive energy 3.54 eV per atom (NaCl structure).", "Measured: density 3.74 g/cm³ (rock-salt).", "Measured: density 3.8665 g/cm³ (NaCl structure).", "Measured: formation enthalpy -553.4 kJ/mol (298 K).", "Measured: formation enthalpy -549 kJ/mol (298 K).", "Measured: formation enthalpy -557.7 kJ/mol (298 K).", "Measured: volume 22.43 Å³/atom (diffraction)."], "structure": {"cell": {"a": 5.635}, "sites": [["Rb", "4a", 0, 0, 0], ["F", "4b", 0.5, 0.5, 0.5]], "relaxed_in": "r²SCAN", "before_relaxation": {"source": "a measured one from the Crystallography Open Database", "space_group": "Fm-3m", "cell": {"a": 5.64}, "sites": [["Rb", "4a", 0, 0, 0], ["F", "4b", 0.5, 0.5, 0.5]]}}, "repeats": [{"of": "relaxation and ground state", "report": ["VASP relaxed RbF again in r²SCAN, from our DFT code's structure but with its own starting spins, with VASP's own PAW files and energies of the elements. Our DFT code's values are in brackets.", "It has space group Fm-3m, with a = 5.640 Å (5.635 Å).", "Formation energy: −2.878 eV per atom (−2.870).", "Volume: 22.43 Å³ per atom (22.37).", "Gap: 6.36 eV (6.37)."], "run_times": {"this_calculation": ["The learned potential PET-OMat, finite-difference Hessian to precondition DFT's relaxation (2 atoms): 8 s on 4 vCPUs (AMD EPYC)."]}}], "notes_on_the_results": {"notes": ["Another structure of this formula, one from the Materials Project in space group Pm-3m, lies 52 meV per atom above the crystal.", "The relaxed crystal is itself among the listed phases, one from the Materials Project, and the Materials Project or the COD lists a sample in its space group.", "No moments survive from a start with parallel spins.", "The band gap is indirect, from X to Γ. The least direct gap lies at Γ."]}, "run_times": {"relaxation_and_ground_state": ["Our DFT code, r²SCAN single point, 2 runs (2 atoms): 4 s (6×6×6 k-mesh, spin-polarised) and 4 s (1,024 k-points) on 4 vCPUs (AMD EPYC).", "Our DFT code, r²SCAN relaxation (2 atoms, 6×6×6 k-mesh, 4 steps): 4 s on 4 vCPUs (AMD EPYC).", "Our DFT code, r²SCAN single point with band energies, 2 runs (2 atoms, 6×6×6 k-mesh): 3 s (bands at 12 k-points) and 5 s (bands at 68 k-points) on 4 vCPUs (AMD EPYC).", "Together these used 80 vCPU-seconds."]}}